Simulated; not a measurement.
{"material": "amorphous Ge₃₉Se₆₁", "family": "chalcogenide glasses", "design": {"Ge": 39, "As": 0, "Sb": 0, "Si": 0, "Ga": 0, "chalcogens": {"Se": 100}}, "nominal_atomic_percent": {"Ge": 39, "Se": 61.0}, "method": "A learned potential (a NEP fitted to r²SCAN-D3) cooled 16 melts of about 400 atoms from 1400 K at 0.5 K/ps in LAMMPS. The melts were cooled under 0.1 GPa, which was then released. The densities and neighbours are the potential's, at 300 K, over the 16 that stayed amorphous. The mean coordination counts an atom's neighbours, which lie within 1.18 times the sum of the covalent radii. The neighbours are counted in the same way. The rest are means over small cells, which the potential quenched faster. r²SCAN-D3 in the DFT code relaxed the atoms without spin, in a cell whose volume the potential had set, and HSE06 was run on the result. A gap lies between a cell's highest filled and lowest empty levels at Γ. The gap without tail states leaves about four orbitals per hundred atoms out of each band. The formation energy is from the elements' crystals, with no correction. The quench is many orders of magnitude faster than any real melt's, and the glass has no hydrogen or pores, so a deposited film may be denser or lighter. This composition may crystallise or unmix when it is really melted. In tests r²SCAN-D3 lowered the potential's resting cells by 20 to 75 meV/atom, so the potential's structures are approximate.", "check_against_measurements": {"summary": "This method's density was compared with 44 bulk chalcogenide glasses. It was 5% low on average and 12% low at worst, and a change between any two was off by 4.4% (root mean square). Between like glasses of one series it did no better than keeping the volume of an atom constant. The error follows the composition, for a reason that is unchecked. Ge–As–Se glasses with at most 25% Ge and at least 60% Se were 6 to 10% too light and GeS₂ 12%, while selenides with 33 to 40% Ge were within 2%, glasses with Ga within about 3%, and tellurides 0 to 5% too light. The number density is the same quantity over the known mean mass, so it has the same errors. No deposited film was compared, and nor was any gap, formation energy or coordination number.", "properties": {"density": {"bar": "met", "least_change_taken_as_resolved": "13%"}, "number density": {"bar": "met", "least_change_taken_as_resolved": "13%"}}}, "density_g_per_cm3": {"mean": 4.346, "standard_error": 0.008}, "atoms_per_nm3": {"mean": 34.213, "standard_error": 0.063}, "mean_coordination": {"mean": 2.778, "standard_error": 0.004}, "formation_energy_ev_per_atom": {"mean": -0.18, "standard_error": 0.003}, "r2scan_gap_ev": {"mean": 0.924, "standard_error": 0.087}, "r2scan_gap_without_tail_states_ev": {"mean": 1.562, "standard_error": 0.038}, "hse06_gap_ev": {"mean": 1.336, "standard_error": 0.092}, "hse06_gap_without_tail_states_ev": {"mean": 2.044, "standard_error": 0.046}, "each_glass_density_g_per_cm3": [4.368, 4.351, 4.365, 4.363, 4.404, 4.342, 4.281, 4.359, 4.318, 4.338, 4.324, 4.314, 4.36, 4.381, 4.366, 4.3], "neighbours": {"Ge": {"Ge": {"number": 0.235, "distance_angstrom": 2.569}, "Se": {"number": 3.442, "distance_angstrom": 2.446}}, "Se": {"Ge": {"number": 2.201, "distance_angstrom": 2.446}, "Se": {"number": 0.003, "distance_angstrom": 2.397}}}, "small_cells": {"asked": 6, "relaxed": 6, "with_hse06": 6, "whose_relaxation_ended_early": 0, "with_crystalline_order": 0}, "run_times": ["a learned potential's quench at 0.5 K/ps in LAMMPS, 4 melts to a run, 4 runs (400 atoms): 5,039 to 5,072 s each on 4 vCPUs (AMD EPYC).", "a learned potential's quench of 6 small cells in LAMMPS (80 atoms): 164 s on 4 vCPUs (AMD EPYC).", "r²SCAN-D3 relaxation, 6 runs (79 to 80 atoms): 274 to 833 s each on 16 vCPUs (Intel Xeon).", "r²SCAN-D3 single point, 6 runs (79 to 80 atoms): 37 to 60 s each on 16 vCPUs (Intel Xeon).", "HSE06 single point, 6 runs (79 to 80 atoms): 274 to 639 s each on 16 vCPUs (Intel Xeon)."]}